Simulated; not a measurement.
{"formula": "TlBr", "space_group": "Pm-3m", "property": "the electronic and static permittivities, Born charges and optical vibrations at Γ", "method": {"name": "the dielectric response, starting from the crystal as relaxed in r²SCAN", "program": "our DFT code", "run_in": "r²SCAN", "as_run": ["Our DFT code calculated the response to a field and the vibrations at Γ by perturbation theory in r²SCAN, for the relaxed crystal."], "by_quantity": ["birefringence: r²SCAN, of the electrons alone, at long wavelengths; in size", "refractive index: r²SCAN, of the electrons alone, at long wavelengths"], "in_general": "Perturbation theory gives the electronic permittivity and, except in most magnets, the Born charges. Where it can't take the ground state's functional, another stands in. Harmonic vibrations give the ions' part. Against measurements, r²SCAN's electronic permittivity was typically 5% off (HSE06's 2%), at worst 31% high or 66% low, and the top frequency 3%. Across 120 crystals, r²SCAN's static permittivity was typically 4% off below 20, and 21% above. Our DFT code gives the electrons' response and force constants. A repeat uses VASP. Our own scripts take slopes where runs give only forces or Berry phases, impose symmetry and sum rules, find the modes, and apply Gonze and Lee's formulas."}, "notes": ["Our DFT code calculated the response to a field and the vibrations at Γ by perturbation theory in r²SCAN, for the relaxed crystal."], "structure": {"cell": {"a": 3.997}, "sites": [["Tl", "1a", 0, 0, 0], ["Br", "1b", 0.5, 0.5, 0.5]], "relaxed_in": "r²SCAN", "starting_structure": "a measured one from the Crystallography Open Database"}, "values": {"electronic_permittivity": 5.45, "static_permittivity": 56.4, "refractive_index": 2.334, "birefringence": 0, "lowest_optical_vibration_at_Γ_in_cm⁻¹": 34, "highest_vibration_at_Γ_without_the_longitudinal_shift_in_cm⁻¹": 34, "highest_vibration_at_Γ_with_the_longitudinal_shift_in_cm⁻¹": 109}, "notes_on_the_results": {"notes": ["Electronic permittivity ε∞, with the ions held: 5.45. Well below the gap and above the vibrations, the mean gives a refractive index of 2.334.", "Born charges in e, as means over directions: Tl +2.08, Br −2.08.", "Static permittivity, with the ions free and the cell held: 56.4. The ions' part comes from the vibration at 34 cm⁻¹, whose kinetic energy is 72% Br and 28% Tl.", "Optical vibrations at Γ, without the longitudinal shift, in cm⁻¹: 34* (×3). Those marked * are infrared-active. With the field that a long polar wave brings, the highest frequency in any direction is 109 cm⁻¹."]}, "run_times": {"this_calculation": ["Our DFT code, r²SCAN DFPT Γ-point phonons, permittivity and Born charges with their ground state (2 atoms, 256 k-points, 256-point k-mesh for the field's response in a reduced basis): 21 s on 4 vCPUs (Intel Xeon).", "Our DFT code, r²SCAN DFPT Γ-point phonons with their ground state (2 atoms, 11×11×11 k-mesh): 15 s on 4 vCPUs (Intel Xeon).", "Together these used 2.4 vCPU-minutes."]}}